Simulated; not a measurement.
{"formula": "KPuIrO6", "space_group": "Imma", "property": "magnetic ordering temperature, exchange couplings and magnons", "method": {"name": "r²SCAN linear response, with a classical Monte Carlo", "program": "The DFT code and UppASD 6.0.2", "known_error": "Our tests had too few crystals with such spins to give its error, but a weak ferromagnet's temperature can be over ten times too high."}, "notes": ["These values belong to the calculated collinear order, which may well not be the real one, and another order would have others.", "The spins are turned slightly, with all the electrons free to relax, and the energy is mapped on E = −Σ J e·e over pairs of unit vectors, so a positive J favours parallel spins.", "The response is on a k-mesh of 343 points, with 192 empty bands and a smearing of 0.1 eV.", "The response leaves out the U with which the crystal was relaxed.", "The Curie–Weiss temperature is much rougher than an ordering temperature, and can have the wrong sign where couplings compete.", "An element's sites are numbered as they come in the structure.", "The remaining notes are on the crystal's structure and ground state.", "The magnetic orders were compared without spin–orbit coupling, which is strong on Ir, and can change which is lowest.", "r²SCAN+U can choose the wrong magnetic order, or give one to a crystal that really has none."], "caution": "Some of these results are doubtful; see the notes after them.", "values": {"curie_temperature_K": null}, "structure": {"cell": {"a": 7.194, "b": 7.816, "c": 10.484}, "sites": [["K", "4e", 0, 0.25, 0.5768], ["Pu", "4a", 0, 0, 0], ["Ir", "4c", 0.25, 0.25, 0.25], ["O", "4e", 0, 0.25, 0.3039], ["O", "4e", 0, 0.25, 0.9269], ["O", "16j", 0.2082, 0.0733, 0.1229]], "relaxed_in": "r²SCAN+U (U = 1 eV on Pu)", "starting_structure": "a calculated one from the Alexandria database"}, "ground_state": {"method": "r²SCAN+U", "program": "dft", "energy_above_hull_meV_per_atom": 129, "magnetic_order": "ferrimagnetic"}, "notes_on_the_results": {"notes": ["Because of the f moments of Pu, none of the figures below is given as a value.", "An oxide or a halide without a gap is often a false metal, whose couplings can be far from the real crystal's.", "In this calculation it is a metal. Its spins are Pu 1.92 and Ir 1.19 μB, with what they induce around them. The moments on O1 (0.14 μB), O2 (0.17 μB) and O3 (0.18 μB) count as induced, and not as spins. Spin–orbit coupling is left out, and the functional describes the f moments of Pu badly, so what follows may be far from the truth.", "The chief couplings in meV, each with the first atom's number of such neighbours and how their spins lie: Ir–Ir −5.7 (2 at 3.60 Å, parallel), +17.8 (2 at 7.19 Å, parallel); Pu–Ir −20.1 (4 at 3.73 Å, opposed), −2.0 (4 at 6.31 Å, opposed), +2.5 (4 at 9.57 Å, opposed); Pu–Pu +16.9 (2 at 3.91 Å, parallel). They are chosen by strength, number and nearness, and the strongest left out is Ir–Ir −3.7 (2 at 10.79 Å, parallel).", "All of one atom's couplings add up to: Pu +109, Ir +109 meV. In such a sum each counts as positive where it favours this order. The model fades them out between 7 and 14 Å, and each sum is of the faded ones, though the chief couplings are given whole. In the model, parallel spins lie 84 meV per spin above this order, with the structure held.", "In the model this order is stable against every small turn, so no spiral, canting or other order lies lower.", "In a classical Monte Carlo (UppASD) it orders at 292 K, against 422 K in mean field. Pairs with the small moments of Ir carry 85% of the couplings. Such moments change their size as they turn, which the model leaves out, so the temperatures are rough. The Curie–Weiss temperature is −197 K. In a ferrimagnet the Curie–Weiss temperature describes only the susceptibility far above the transition, and says little about the transition itself.", "Magnons, by UppASD's linear spin-wave theory without anisotropy: their band is 255 meV wide, and the stiffness D of ħω = Dq² is 1630 meV Å², the geometric mean of three principal values that run from 1400 to 1900. That is an exchange stiffness A of 3.2 pJ/m. The higher magnons would be broadened by the electrons' spin flips.", "The remaining notes are on the crystal's structure and ground state.", "The ground state's moments on plutonium are the spins alone, without the orbital moments that spin–orbit coupling brings. The real moments on plutonium, and their order, may be quite different, or they may vanish.", "The crystal comes out as a metal with its U, which suits insulators: a U favours moments, and an order of charges or orbitals that would open a gap can be missed."]}, "run_times": {"this_property": ["r²SCAN single point (18 atoms, 48 k-points, spin-polarised, light settings): 59 s on 4 vCPUs (Intel Xeon).", "r²SCAN single point with exchange couplings (18 atoms, 7×7×7 k-mesh, spin-polarised): 85 min on 16 vCPUs (Intel Xeon).", "UppASD, classical Heisenberg Monte Carlo temperature scan with the model's ground state and spin waves (4 spins and 316 couplings per cell, supercells of some thousands of spins): 28 s on 16 vCPUs (AMD EPYC).", "Together these used 23 vCPU-hours."]}}